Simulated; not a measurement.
{"formula": "Bi4V2O11", "space_group": "Cm", "property": "spontaneous polarisation and its reversal", "method": {"name": "r²SCAN, by the Berry phase along a path from a relaxed non-polar structure, at 0 K", "program": "The DFT code, with our own scripts for that structure, the path, the branch and the barrier", "known_error": "In our tests on 22 ferroelectric phases, the polarisation at 0 K was typically 28% from the one measured at finite temperature and usually too high, by half or more in all five with barriers under 5 meV per atom. At worst it was 6.6 times the measured one in SrBi₂Ta₂O₉ and 3.5 times in Sn₂P₂S₆, or 1.9 and 2.3 times other published values, which we took up only after seeing those misses. No measurement tests the barrier or the field."}, "notes": ["The polarisation is the change from the reference, a non-polar structure halfway to the reversed crystal, on the one branch that the Berry phase follows over 7 points of a path from there to the crystal, which are interpolated and not relaxed. It is the charge that this route carries, and one that moves other atoms, or turns whole molecules, can give another size or the opposite sign.", "The components add as vectors along the cell's oblique axes, and so aren't projections.", "The reference was relaxed with its symmetry held, and is given with its own axes, origin and order of sites.", "The reference is the top of the path. Another route could be easier.", "The ideal field comes from the path's steepest slope of the energy against the polarisation, with the whole crystal turning over at once. Real crystals switch at far lower fields, by moving the walls between domains, if they don't break down first.", "Where a cation has a lone pair, as Pb, Bi and Sn can, r²SCAN can greatly overstate the polar distortion, as it did in PbTiO₃ and Sn₂P₂S₆.", "Spin–orbit coupling, which the path leaves out, may narrow the gap along it, and if it closes the gap the polarisation doesn't hold.", "The remaining notes are on the crystal's structure and ground state.", "With spin–orbit coupling a gap in r²SCAN is usually too narrow, so it needn't be nearer the real one than the gap without."], "caution": "The crystal's structure or ground state is in some doubt; see the notes after the results.", "structure": {"cell": {"a": 5.678, "b": 15.163, "c": 5.628, "beta": 92.18}, "sites": [["Bi", "4b", 0, 0.1612, 0], ["Bi", "4b", 0.0706, 0.3238, 0.4775], ["V", "2a", 0.0725, 0, 0.5126], ["V", "2a", 0.5022, 0, 0.9423], ["O", "2a", 0.2796, 0, 0.1191], ["O", "2a", 0.3732, 0, 0.6434], ["O", "2a", 0.9184, 0, 0.7548], ["O", "4b", 0.1319, 0.3988, -0.0022], ["O", "4b", 0.3006, 0.2472, 0.2248], ["O", "4b", 0.3201, 0.2502, 0.7073], ["O", "4b", 0.4913, 0.4023, 0.3819]], "relaxed_in": "r²SCAN", "starting_structure": "a calculated one from the Alexandria database"}, "values": {"spontaneous_polarisation_μC_per_cm2": 69.1, "switching_barrier_upper_bound_meV_per_atom": 52.8, "polar_well_depth_upper_bound_meV_per_atom": 52.8, "ideal_switching_field_upper_bound_MV_per_cm": 13.4, "its_components_along_the_axes_μC_per_cm2": {"a": -48.3, "c": 47.7}, "quanta_between_branches_μC_per_cm2": {"a": 37.6, "c": 37.2}, "shifts_along_the_polarisation_Å": {"Bi1": 0.4, "Bi2": 0.27, "V1": 0.29, "V2": 0.27, "O1": -0.12, "O2": -0.41, "O3": -0.15, "O4": -0.02, "O5": 0.22, "O6": 0.07, "O7": 0.08}, "reference_band_gap_eV": 0.81, "reference_energy_above_the_crystal_meV_per_atom": 52.8, "reference_structure": {"space_group": "C2/m", "cell": {"a": 5.427, "b": 15.515, "c": 5.424, "beta": 92.55}, "sites": [["Bi", "8j", 0.2251, 0.3328, 0.7439], ["V", "4i", 0.2294, 0, 0.7681], ["O", "2a", 0, 0, 0], ["O", "2b", 0, 0.5, 0], ["O", "2c", 0, 0, 0.5], ["O", "4g", 0, 0.2553, 0], ["O", "4h", 0, 0.2465, 0.5], ["O", "8j", 0.1778, 0.3978, 0.3212]]}}, "ground_state": {"method": "r²SCAN", "program": "dft", "energy_above_hull_meV_per_atom": 11, "magnetic_order": "none"}, "notes_on_the_results": {"notes": ["The shifts of the crystal's sites run from the reference to the crystal, and are measured from the mean of the O atoms. The largest shift in any direction is 0.63 Å, of O.", "The path has a gap at every point that was calculated.", "The remaining notes are on the crystal's structure and ground state.", "The crystal's relaxation moved far from the starting structure.", "The crystal lies 11 meV per atom above another structure of this formula, one from the Materials Project in space group P2_1/c.", "By learned potentials' estimate, a mixture with Bi₃VO₇ (from OQMD, space group P-1), which is large and not calculated here, lies about 10 meV per atom below the lowest calculated mixture of competing phases. That is too little for an estimate to count, so the energy above the hull may be too low. The estimate rests on a structure that a learned potential relaxed, and DFT didn't.", "Without spin–orbit coupling, a wide gap in r²SCAN of an oxide of Bi is typically within about 10% of the measured edge of absorption."]}, "run_times": {"this_property": ["r²SCAN relaxation, 2 runs (17 atoms): 7 s (108 k-points, 2 steps) and 52 s (36 k-points, 10 steps) on 16 vCPUs.", "r²SCAN single point (17 atoms, 192 k-points): 6 s on 16 vCPUs (AMD EPYC).", "r²SCAN single point with band energies, 2 runs (17 atoms, 108 k-points): 14 s (bands at 29 k-points) and 20 s (bands at 194 k-points) on 16 vCPUs (Intel Xeon).", "r²SCAN single point with Berry-phase polarisation, 7 runs (17 atoms, 6×6×6 k-mesh): 32 to 74 s each on 16 vCPUs, summing to 5.9 min.", "Together these used 2.0 vCPU-hours."]}}